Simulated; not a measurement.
{"material": "Ni₁₃In₉ with Co on 1 of 13 Ni sites", "family": "alloyed compounds of solder joints and wire bonds", "design": {"compound": "Ni13In9", "pad_additive": "Co", "pad_percent": 10, "solder_additive": "none", "solder_percent": 30}, "formula": "Ni12CoIn9", "started_from": "a structure of the plain compound from a list of calculated crystals, which a learned potential may have relaxed", "space_group_of_that_start": "C2/m", "method": "r²SCAN, at 0 K, with the cell and atoms relaxed and without spin–orbit coupling", "check_against_measurements": {"summary": "For plain compounds the change of volume passed its check against diffraction, where differences between two missed by 1.6 percentage points (root mean square, 106 crystals), or 2.1 for those of Fe and Co (19). So did an additive's effect on it in alloys without Fe or Co, missing by 0.8 in 10 series. The heat was compared with calorimetry on 52 crystals, and on 11 additions, whose effects it missed by 3.7 kJ for each mole of atoms, against a bar of 2.5, and the energy above rivals is unchecked.", "properties": {"change of volume": {"bar": "missed, with an error in an additive's effect of 1.01 percentage points in alloys with Fe or Co, the only ones that missed, against a bar of 1 and 1.7 for predicting no change", "least_change_taken_as_resolved": "2.2 percentage points"}, "heat of reaction": {"bar": "missed, with an error in a change of 11 kJ for each mole of atoms, against a bar of 8 and 27 for predicting no change", "least_change_taken_as_resolved": "11.1 kJ/mol of atoms"}}}, "warnings": "The compound is in the lowest of the ordered structures that were tried, which isn't always the one that is known, and it may form only when hot or under pressure. Most measured compounds of Cu, Ni, Fe and Co give out more heat than is calculated, so a positive heat needn't mean that one doesn't form. The rivals are the elements and a list of binary compounds, calculated in the same way, with no solid solutions or ternary compounds. Phonons aren't tested.", "volume_change_on_forming_from_the_solid_elements_percent": -14.2, "heat_of_formation_kJ_per_mole_of_atoms": -9.82, "energy_above_its_rivals_kJ_per_mole_of_atoms": 7.74, "rivals_lowest_mixture_by_shares_of_the_atoms": {"Ni": 0.136, "Co": 0.045, "NiIn": 0.818}, "largest_move_of_an_atom_on_relaxing_angstrom": 0.06, "largest_strain_of_the_cells_shape_percent": 0.4, "passes_the_test_of_stability": true, "test_of_stability": "On relaxing, no atom moves by over 0.6 Å and the cell's shape strains by at most 12%. The crystal also lies at most 5 kJ for each mole of atoms above its rivals, or, if the compound without additives already lies above its own rivals, at most 5 kJ more than that.", "volume_cubic_angstrom_per_atom": 14.558, "density_g_per_cm3": 9.315, "structure_before_relaxing": {"cell_angstrom": [[5.197, -4.1704, 0.0], [5.197, 4.1704, 0.0], [-5.1895, 0.0, 7.3421]], "symbols": ["In", "In", "In", "In", "In", "In", "In", "In", "In", "Ni", "Ni", "Ni", "Ni", "Ni", "Co", "Ni", "Ni", "Ni", "Ni", "Ni", "Ni", "Ni"], "fractional_positions": [[0.82907, 0.24744, 0.8072], [0.17597, 0.17597, 0.61803], [0.28705, 0.28705, 0.33332], [0.24744, 0.82907, 0.8072], [0.71295, 0.71295, 0.66668], [0.5, 0.5, 0.0], [0.17093, 0.75256, 0.1928], [0.75256, 0.17093, 0.1928], [0.82403, 0.82403, 0.38197], [0.06191, 0.54636, 0.8436], [0.0, 0.5, 0.5], [0.54417, 0.54417, 0.32413], [0.54636, 0.06191, 0.8436], [0.45583, 0.45583, 0.67587], [0.73508, 0.26492, 0.5], [0.26065, 0.26065, 0.01965], [0.45364, 0.93809, 0.1564], [0.73935, 0.73935, 0.98035], [0.93809, 0.45364, 0.1564], [0.26492, 0.73508, 0.5], [-0.0, 0.0, 0.0], [0.5, 0.0, 0.5]]}, "structure_after_relaxing": {"cell_angstrom": [[5.1869, -4.1877, 0.0001], [5.1869, 4.1877, 0.0001], [-5.1792, -0.0, 7.3725]], "symbols": ["In", "In", "In", "In", "In", "In", "In", "In", "In", "Ni", "Ni", "Ni", "Ni", "Ni", "Co", "Ni", "Ni", "Ni", "Ni", "Ni", "Ni", "Ni"], "fractional_positions": [[0.831, 0.25546, 0.81328], [0.17776, 0.17421, 0.61898], [0.28631, 0.28942, 0.333], [0.25149, 0.82875, 0.80786], [0.71058, 0.71369, 0.667], [0.49979, 0.50021, 0.0], [0.17125, 0.74851, 0.19214], [0.74454, 0.169, 0.18672], [0.82579, 0.82224, 0.38102], [0.06454, 0.55032, 0.84294], [-0.00286, 0.49465, 0.4987], [0.54658, 0.54751, 0.32411], [0.54639, 0.06361, 0.84004], [0.45249, 0.45342, 0.67589], [0.735, 0.265, 0.5], [0.26105, 0.25841, 0.02], [0.44968, 0.93546, 0.15706], [0.74159, 0.73895, 0.98], [0.93639, 0.45361, 0.15996], [0.26507, 0.73493, 0.5], [0.00024, -0.00024, 0.0], [0.50535, 0.00286, 0.5013]]}, "additives_sites": "One ordered arrangement, the lowest that the learned potential PET-MAD found on relaxing candidates. It also gave the starting volume.", "moments_from_a_parallel_start_bohr_magnetons": [-0.01, -0.01, -0.0, -0.0, -0.0, -0.0, -0.0, -0.01, -0.01, 0.05, 0.14, 0.0, 0.0, 0.0, 1.64, -0.03, 0.05, -0.03, 0.0, -0.05, -0.1, 0.14], "unused_percentage": "Where the design's additive is \"none\", nothing is added, and the percentage beside it has no effect.", "run_times": ["search of arrangements with the learned potential PET-MAD (22 atoms): 20 s on 16 vCPUs (AMD EPYC).", "r²SCAN relaxation of the cell (22 atoms): 2,597 s on 16 vCPUs (Intel Xeon).", "r²SCAN relaxation of the cell (22 atoms): 1,484 s on 60 vCPUs (Intel Xeon)."]}